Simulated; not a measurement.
{"formula": "V6WRu", "space_group": "Amm2", "property": "Bader charges", "method": {"name": "r²SCAN, with Bader's analysis of the density", "program": "our DFT code", "known_error": "In our tests on over 100 crystals, our DFT code's and VASP's mean charges of an element differed by 0.01 e in the median, and by about 0.3 e at most, in perchlorates, where our DFT code's match a calculation with all the electrons."}, "notes": ["Sites are numbered by element in the order of the structure's list, and are given only where an element's atoms differ by 0.05 e or more.", "A Bader charge is not an oxidation state: in a salt it's usually smaller, and in an alloy it also counts how the atoms share the space.", "Our own script averages the atoms' charges, and gives any maximum of the density on a bond between two like atoms of a non-metal or metalloid to those atoms.", "Electrons between the atoms, as in an electride, count as an atom's unless the density has a maximum there.", "The values leave out spin–orbit coupling."], "caution": "The crystal's structure or ground state is in some doubt; see the notes after the results.", "structure": {"cell": {"a": 4.265, "b": 6.019, "c": 8.422}, "sites": [["V", "2a", 0, 0, 0], ["V", "2b", 0.5, 0, 0.2423], ["V", "4d", 0, 0.2487, 0.2448], ["V", "4e", 0.5, 0.2469, 0.9949], ["W", "2a", 0, 0, 0.4919], ["Ru", "2b", 0.5, 0, 0.747]], "relaxed_in": "r²SCAN", "starting_structure": "a calculated one from the Alexandria database"}, "values": {"mean_charges_e": {"V": 0.47, "W": -1.16, "Ru": -1.66}, "charges_of_unlike_sites_e": {"V1": 0.31, "V2": 0.34, "V3": 0.54, "V4": 0.55}, "mean_basin_volumes_Å3": {"V": 11.4, "W": 19.8, "Ru": 19.8}}, "ground_state": {"method": "r²SCAN", "program": "our DFT code", "energy_above_hull_meV_per_atom": 16, "magnetic_order": "ferromagnetic", "kind_of_order_is_decided_in_this_method": false}, "notes_on_the_results": {"notes": ["The remaining notes are on the crystal's structure and ground state.", "The magnetic order is undecided, since the lowest states are too close to rank with confidence. DFT often gives a metal weak moments that the real one lacks, so this one's may not be real."]}, "run_times": {"this_property": ["Our DFT code, r²SCAN single point with Bader charges (8 atoms, 768 k-points, spin-polarised): 82 s on 16 vCPUs (AMD EPYC)."]}}